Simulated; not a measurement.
{"formula": "Ba2SrO3", "space_group": "Immm", "property": "point defect", "of": {"defect": "La on Sr's site"}, "method": {"name": "HSE06 supercell at one k-point, with the atoms held where r²SCAN left them after a search in PBEsol, and corrected for its size", "program": "VASP 6.6.1, with our DFT code for the band gap and the permittivities, and pydefect 0.10.1 for the correction", "known_error": "Twenty donors' levels were 0.13 eV from measured ones on average, but the eight deeper than 0.1 eV were 0.3 off and the worst 1.2."}, "notes": ["Charges from +1 to −1 were calculated, in a supercell of 54 atoms whose images lie 11.4 Å apart. There, at one mean-value k-point, away from Γ, VASP relaxed ten defect structures with PBEsol, and then, with r²SCAN, the best at each charge that the defect held. A relaxation stops, often at its first step in the second functional, once it is predicted to gain under 4 meV more in the first or 8 meV in the second, and that gain is counted. One that runs out of steps may have up to 50 meV left. The size correction (after Kumagai and Oba) uses a static permittivity of 35 to 44 by axis.", "Only the nearest neighbours are listed, so longer bonds may be left out.", "The remaining notes are on the crystal's structure and ground state.", "The gap in r²SCAN is typically 20 to 30% too narrow, by our tests."], "caution": "Some of these results are doubtful; see the notes after them.", "values": {"host_band_gap_eV": 3.54, "stable_charges": [1, 0], "further_charges_may_be_stable": true, "transition_levels": [{"charges": "+1/0", "above_valence_band_eV": 3.54, "below_conduction_band_eV": 0.0, "kind": "shallow donor"}]}, "structure": {"cell": {"a": 3.813, "b": 5.417, "c": 11.556}, "sites": [["Ba", "4i", 0, 0, 0.3346], ["Sr", "2a", 0, 0, 0], ["O", "2d", 0.5, 0, 0.5], ["O", "4j", 0.5, 0, 0.154]], "relaxed_in": "r²SCAN", "starting_structure": "a calculated one from the Alexandria database"}, "ground_state": {"method": "r²SCAN", "program": "our DFT code", "energy_above_hull_meV_per_atom": 21, "magnetic_order": "none"}, "notes_on_the_results": {"notes": ["VASP then ran HSE06 on two of the defect's structures and on the perfect cell, with the atoms held. Those are the states that were stable in r²SCAN or might become so, with any other spin that lay lowest in PBEsol but that neither of the two could hold, and the hybrid hasn't tested any other charge. The valence-band top is the perfect cell's highest level, moved by r²SCAN's step from its k-point to the true top, and the gap of 3.5 eV is HSE06's by our DFT code.", "As the Fermi level rises through the gap, the defect's charge goes from +1 to 0. (+1/0) is shallow: no deeper state of its electron was found, and a hydrogen-like model with a calculated band mass of 0.49 free-electron masses binds it by under 0.01 eV. No negative state was found to be stable in the gap.", "Counting from the valence-band top, the study from r²SCAN's energies, in the same gap, has (+1/0) shallow, under 0.01 eV from the conduction-band bottom by a hydrogen-like model.", "At a charge of +1, it has 6 O at 2.48 to 2.53 Å, where Sr had 6 O at 2.61 to 2.71 Å.", "In HSE06 some of the charge is in a band at a charge of 0, so that state is left out.", "Where La has a partly filled d or f shell, its levels are less sure, since its structures and spins come from semilocal functionals, and a hybrid too can misplace such a shell. At a charge of −1 the extra electrons spread widely from each of the search's usual starting structures that settled in PBEsol, whose conduction band lies too low. So four distorted starting structures were relaxed again at a k-point where that band lies 0.24 eV higher. None gave a settled structure with those electrons localised in the gap. A DX centre isn't ruled out.", "These further numbers aren't settled. A state at a charge of 0 isn't counted, since some of the charge is in a band. If it is counted, then by HSE06's own states, at +1 and 0, (+1/0) lies 0.20 eV inside the conduction band. The energy of so spread an electron depends on the cell. At its one k-point, the perfect crystal's lowest empty level lies 0.43 eV above the conduction-band bottom, and the electron gains up to 0.12 eV by exchange with itself.", "A shallow level's depth isn't the hybrid's own, since the model takes its mass and permittivity from the study in r²SCAN. HSE06 often makes so wide a gap too narrow, by a few tenths of an eV or, in the widest, by over 2 eV, so levels may lie further from one edge or both than is given, and one just inside the true gap may be missed.", "Another form of this crystal is 2 meV per atom lower, so this one may be unstable to a distortion that this supercell can't hold."]}, "run_times": {"this_property": ["Our DFT code, r²SCAN single point (6 atoms, 72 k-points): 7 s on 4 vCPUs (AMD EPYC).", "Our DFT code, HSE06 single point (6 atoms, 72 k-points): 13 s on 16 vCPUs (AMD EPYC).", "Our DFT code, r²SCAN single point with band energies (6 atoms, 144 k-points, bands at 4 k-points): 7 s on 4 vCPUs (AMD EPYC).", "Our DFT code, r²SCAN DFPT Γ-point phonons, permittivity and Born charges with their ground state (6 atoms, 128 k-points, further k-points of its own for the field's response): 13 s on 16 vCPUs (AMD EPYC).", "pydefect, finite-size charge corrections, 11 runs: 2 s each on 4 vCPUs, summing to 22 s.", "Its runs, timed or not, include those on the perfect crystal, and the semilocal search for the defect's structures."]}}